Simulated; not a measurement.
{"formula": "Rb3SmTm2Te6", "space_group": "C2/m", "property": "effective masses", "method": {"name": "r²SCAN+rVV10 without spin–orbit coupling or phonons, as the bare bands' conductivity masses, averaged over each edge's carriers at 300 K", "program": "Our DFT code and BoltzTraP2 26.3.1", "known_error": "We have no test with 4f electrons in the core, and in our tests against HSE06 with spin–orbit coupling, r²SCAN's mean masses were 8% off for the electrons of 12 semiconductors and 13% off for the holes of nine, which were mostly too light."}, "notes": ["A carrier's mass is the harmonic mean over directions.", "The distance to the next band is the least at one k-point, among the states within 0.1 eV of the edge.", "Spin–orbit coupling on its heavy atoms can change the masses markedly.", "Real 4f levels, which are left out, can lie within the gap, and then take the place of a band edge.", "Coordinates of k are in the reciprocal axes of the conventional cell.", "The remaining notes are on the crystal's structure and ground state.", "Sm and Tm are calculated as trivalent, with their 4f electrons held in the core, so those moments and levels are left out. Their PAW files are pslibrary's, regenerated with an added f projector that was set by agreement with VASP.", "Sm's empty 4f level may really lie below the conduction band, and narrow the gap. Tm's empty 4f level may really lie below the conduction band, and narrow the gap.", "The gap in r²SCAN+rVV10 is typically 20 to 30% too narrow, by our tests.", "With spin–orbit coupling a gap in r²SCAN+rVV10 is usually too narrow, so it needn't be nearer the real one than the gap without.", "The ground state's values with spin–orbit coupling are our DFT code's without it, plus the changes that VASP finds in r²SCAN, since our DFT code can't add it with our PAW files that hold 4f electrons in the core."], "caution": "The crystal's structure or ground state is in some doubt; see the notes after the results.", "values": {"electron_mass_mₑ": 0.49, "electron_masses_by_direction_mₑ": {"along b": 0.42, "along a": 0.42, "normal to the ab plane": 0.72}, "electron_density_of_states_mass_mₑ": 1.3, "effective_density_of_conduction_states_at_300_K_per_cm3": 3.9e+19, "conduction_bottom_at": "zone-boundary point k = (0, 1, 0)", "distance_to_the_next_conduction_band_eV": 0.22, "hole_mass_mₑ": 0.52, "hole_masses_by_direction_mₑ": {"along a": 0.37, "along b": 0.37, "normal to the ab plane": 2.6}, "hole_density_of_states_mass_mₑ": 1.0, "effective_density_of_valence_states_at_300_K_per_cm3": 2.6e+19, "valence_top_at": "Γ", "distance_to_the_next_valence_band_eV": 0.0}, "structure": {"cell": {"a": 7.745, "b": 13.415, "c": 8.819, "beta": 107.03}, "sites": [["Rb", "2a", 0, 0, 0], ["Rb", "4g", 0, 0.3361, 0], ["Sm", "2d", 0, 0.5, 0.5], ["Tm", "4h", 0, 0.167, 0.5], ["Te", "4i", 0.2257, 0, 0.7003], ["Te", "8j", 0.2378, 0.3295, 0.7015]], "relaxed_in": "r²SCAN+rVV10", "starting_structure": "a calculated one from the Alexandria database"}, "ground_state": {"method": "r²SCAN+rVV10", "program": "our DFT code", "energy_above_hull_meV_per_atom": 0, "magnetic_order_without_4f_moments": "none"}, "notes_on_the_results": {"notes": ["Two bands meet at the valence top, to within 5 meV.", "The remaining notes are on the crystal's structure and ground state.", "The ground state's band edges weren't searched for again with spin–orbit coupling, so its gap with that may be too wide."]}, "run_times": {"this_property": ["Our DFT code, r²SCAN+rVV10 single point with band energies, 6 runs (12 atoms, 3×3×3 k-mesh): from 13 s (bands at 113 k-points) to 40 s (bands at 258 k-points) on 16 vCPUs, summing to 2.6 min.", "BoltzTraP2, band interpolation and Boltzmann transport (12 atoms, 6 bands, 666 irreducible k-points): 25 s on 4 vCPUs (Intel Xeon).", "Together these used 43 vCPU-minutes."]}}